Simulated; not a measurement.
{"formula": "AgC3N2H6S", "space_group": "P-1", "property": "point defect", "of": {"defect": "S vacancy"}, "method": {"name": "r²SCAN+rVV10 supercell at one k-point, searched from several starting structures in PBEsol, corrected for its size, and set against HSE06's band edges", "program": "VASP 6.6.1, with our DFT code for the band edges and the permittivity, and pydefect 0.10.1 for the correction", "known_error": "Seven anion vacancies' levels were 0.6 eV from measured ones on average; formation energies were 0.5 eV off for Schottky and Frenkel pairs, nearly all in halides, and a like calculation of neutral oxygen vacancies was 0.8 eV off."}, "notes": ["Charges from +2 to −2 were calculated, in a supercell of 104 atoms whose images lie 9.8 Å apart. There, at one mean-value k-point, away from Γ, VASP relaxed seven defect structures with PBEsol, and then, with r²SCAN+rVV10, the best at each charge that the defect held. A relaxation stops, often at its first step in the second functional, once it is predicted to gain under 4 meV more in the first or 8 meV in the second, and that gain is counted. One that runs out of steps may have up to 50 meV left. The size correction (after Kumagai and Oba) uses a static permittivity of 3.7 to 5.5 by axis.", "The remaining notes are on the crystal's structure and ground state.", "r²SCAN+rVV10 puts Cu's and Ag's filled d levels too high, so such a compound's gap is typically 0.6 to 1.1 eV too narrow, and can close."], "caution": "Some of these results are doubtful; see the notes after them.", "values": {"stable_charges": null, "transition_levels": null, "formation_energy_with_fermi_level_at_valence_band_top_eV": null, "formation_energy_with_fermi_level_in_mid_gap_eV": null}, "structure": {"cell": {"a": 5.909, "b": 6.994, "c": 7.371, "alpha": 73.72, "beta": 70.31, "gamma": 81.85}, "sites": [["Ag", "2i", 0.0287, 0.1491, 0.1051], ["C", "2i", 0.3915, 0.7541, 0.1337], ["C", "2i", 0.4621, 0.0629, 0.4116], ["C", "2i", 0.4997, 0.7169, 0.6337], ["N", "2i", 0.2424, 0.6766, 0.6912], ["N", "2i", 0.3988, 0.2592, 0.9345], ["H", "2i", 0.1904, 0.7002, 0.5679], ["H", "2i", 0.2215, 0.5295, 0.7613], ["H", "2i", 0.2708, 0.0466, 0.4383], ["H", "2i", 0.3956, 0.3421, 0.4953], ["H", "2i", 0.4381, 0.9907, 0.7216], ["H", "2i", 0.4358, 0.3632, 0.242], ["S", "2i", 0.0977, 0.7668, 0.2354]], "relaxed_in": "r²SCAN+rVV10", "starting_structure": "a measured one from the Crystallography Open Database"}, "ground_state": {"method": "r²SCAN+rVV10", "program": "our DFT code", "energy_above_hull_meV_per_atom": 168, "magnetic_order": "none"}, "notes_on_the_results": {"notes": ["The band edges are HSE06's, by our DFT code, 4.4 eV apart. Aligned by the mean electrostatic potential, HSE06's valence-band top lies 0.56 eV below r²SCAN+rVV10's, and its conduction-band bottom 0.43 eV above r²SCAN+rVV10's, whose gap is 3.42 eV with the supercell's settings. Unless it is said below, a deep level stays put while those edges move, so its depth changes by that edge's shift.", "The defect's levels aren't settled, since at a charge of −2 the whole cell rearranged. Started from the same rearrangement, the perfect supercell gains nothing that matters in PBEsol, so the rearrangement is the defect's own, and reaches too far for this cell.", "The study goes on without counting those runs of the defect, so none of the numbers below is settled. That leaves no calculated state at a charge of −2, though one there may be stable. It may lie far lower, so any formation energy below may be far too high, and any charge beyond those that were calculated is a guess. As the Fermi level rises through the gap, the defect's charge goes from 0 to −1. (0/−1) lies 4.16 eV above the valence-band top and 0.25 eV below the conduction-band bottom.", "At a charge of 0, its nearest C (at first 1.64 Å away) moves about 0.3 Å inwards. At a charge of −1, with one unpaired electron and 47% of the atoms' spin on two Ag, its nearest C (at first 1.64 Å away) moves about 0.3 Å inwards.", "Formation energy, not settled: 0.57 eV with the Fermi level in mid-gap (0.57 eV at the valence-band top and 0.31 eV at the conduction-band bottom), with a chemical potential, counted from the element at 0 K, of −0.32 eV for S, in equilibrium with elemental Ag, elemental C, solid Ag₂S from the Materials Project and solid C₃H₆N₆. By these energies the crystal can't form from H₂ and N₂ at 1000 K and 1 bar (−0.71 eV for H and −1.03 eV for N), so, of the growths that its competing phases allow, the one that needs the least of those gases is taken, whether or not it is the best. These energies put the crystal 168 meV per atom above its competing phases of other formulas, so it is taken as level with them, which narrows the chemical potentials' range or fixes them.", "At a charge of −1 the defect can capture a hole from the valence-band top, which frees 4.16 eV. Its luminescence isn't settled, since its levels aren't, so these numbers are only for information. The atoms then move, by 6.1 amu^½ Å in mass-weighted distance, and give 0.70 eV to phonons, so the emission peaks at 3.46 eV. Of that relaxation, 0.11 eV is the correction for the cell's size, mostly for the ions' polarisation beyond it. The motion and its forces are only those within the cell. By the forces that set off that motion, the phonons' mean energy is 48 meV, and so the Huang–Rhys factor is 14. That makes the band 0.43 eV wide at half its height in the cold, and 0.50 eV at 300 K. The two states' parabolas cross 4.3 eV up, which is the classical barrier to capture without light. Any error in HSE06's gap passes into these energies.", "At a charge of −2 at least one starting structure didn't settle, or rearranged the whole cell, and is left out.", "These further numbers aren't settled. A state at a charge of −2 isn't counted, since the whole cell rearranged. If it is counted, then by r²SCAN+rVV10's own states, at 0, −1 and −2, (0/−2) lies 0.44 eV below the conduction-band bottom.", "The remaining notes are on the crystal's structure and ground state.", "Its volume ends 6% smaller than in the measured structure from which it began. The calculation leaves out thermal and zero-point expansion."]}, "run_times": {"this_property": ["Our DFT code, r²SCAN single point (26 atoms, 36 k-points): 14 s on 4 vCPUs (AMD EPYC).", "Our DFT code, r²SCAN single point (26 atoms, 175 k-points): 17 s on 16 vCPUs (AMD EPYC).", "Our DFT code, r²SCAN single point with band energies, 2 runs (26 atoms, 36 k-points): 8 s (bands at 156 k-points) and 10 s (bands at 59 k-points) on 16 vCPUs (AMD EPYC).", "Our DFT code, HSE06 single point with band energies (26 atoms, 24 k-points, bands at 2 k-points): 87 s on 16 vCPUs (AMD EPYC).", "Our DFT code, r²SCAN single point with band energies (26 atoms, 75 k-points, bands at 4 k-points): 8 s on 16 vCPUs (AMD EPYC).", "Our DFT code, r²SCAN DFPT Γ-point phonons, permittivity and Born charges with their ground state (26 atoms, 36 k-points, further k-points of its own for the field's response): 53 s on 16 vCPUs (AMD EPYC).", "pydefect, finite-size charge corrections, 10 runs: 2 to 3 s each on 4 vCPUs, summing to 26 s.", "Its runs, timed or not, include those on the perfect crystal, and any on an element, but not those behind its hull of competing phases."]}}